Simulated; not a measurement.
{"formula": "MoO3", "space_group": "Pna2_1", "property": "point defect", "of": {"defect": "F on O's site", "site": ["O", "4a", 0.2488, 0.271, 0.0362]}, "method": {"name": "r²SCAN supercell at one k-point, searched from several starting structures in PBEsol, corrected for its size, and set against HSE06's band edges", "program": "VASP 6.6.1, with our DFT code for the band edges and the permittivity, and pydefect 0.10.1 for the correction"}, "notes": ["Only the nearest neighbours are listed, so longer bonds may be left out. In such a compound of Mo, HSE06's gap may be too wide as well as too narrow, and the levels' depths err with it. The edges' error also passes into the formation energies of charged states, and of those with a shallow or localised carrier.", "The remaining notes are on the crystal's structure and ground state.", "The gap in r²SCAN is typically 20 to 30% too narrow, by our tests."], "caution": "Some of these results are doubtful; see the notes after them.", "values": {"host_band_gap_eV": 3.08, "stable_charges": [1, 0], "further_charges_may_be_stable": true, "transition_levels": [{"charges": "+1/0", "above_valence_band_eV": null, "below_conduction_band_eV": null}], "formation_energy_with_fermi_level_at_valence_band_top_eV": {"+1": -2.49, "0": null}, "formation_energy_with_fermi_level_in_mid_gap_eV": -0.95, "growth_for_these_energies": {"favours_the_defect": "most", "chemical_potentials_from_elements_at_0_K_eV": {"F": -2.54, "O": -1.23}, "in_equilibrium_with": ["solid Mo₉O₂₆ from the Materials Project", "solid MoO₂F₂ from Alexandria"]}, "unpaired_electrons": {"+1": 0, "0": 1}}, "structure": {"cell": {"a": 5.587, "b": 5.423, "c": 7.163}, "sites": [["Mo", "4a", 0.0834, 0.006, 0], ["O", "4a", 0.0083, 0.9309, 0.2479], ["O", "4a", 0.1987, 0.2867, 0.4594], ["O", "4a", 0.2488, 0.271, 0.0362]], "relaxed_in": "r²SCAN", "starting_structure": "a calculated one from the Materials Project"}, "ground_state": {"method": "r²SCAN", "program": "our DFT code", "energy_above_hull_meV_per_atom": 0, "magnetic_order": "none"}, "notes_on_the_results": {"notes": ["Charges from +1 to −1 were calculated, in a supercell of 64 atoms whose images lie 10.6 Å apart. There, at one mean-value k-point, away from Γ, VASP relaxed eleven defect structures with PBEsol, and then, with r²SCAN, the best at each charge that the defect held. A relaxation stops, often at its first step in the second functional, once it is predicted to gain under 4 meV more in the first or 8 meV in the second, and that gain is counted. One that runs out of steps may have up to 50 meV left. The size correction (after Kumagai and Oba) uses a static permittivity of 10 to 125 by axis. Of three sites it is on the one that is lowest at a charge of +1, by 0.00 and 0.11 eV in PBEsol. Its other charges were started only there, and on another site its levels may differ.", "Aligned by the mean electrostatic potential, HSE06's valence-band top lies 0.65 eV below r²SCAN's, and its conduction-band bottom 0.24 eV above r²SCAN's, whose gap is 2.19 eV with the supercell's settings. Unless it is said below, a deep level stays put while those edges move, so its depth changes by that edge's shift.", "It isn't known whether the defect can turn negative.", "At a charge of +1, it has 2 Mo at 1.98 to 2.32 Å, where O had 2 Mo at 1.73 to 2.24 Å. At a charge of 0 the defect has the localised electron. 33% of its orbital is on one Mo, with 28% in all on two more Mo nearby. The first Mo's 5 bonds to O, of 1.69 to 2.21 Å, change by between −0.02 and +0.04 Å, and its bond to F, of 1.98 Å, lengthens by 0.02 Å.", "The following capture's numbers are only for information, and aren't settled, since the energy of one of its two charges isn't. At a charge of 0 the defect can capture a hole from the valence-band top, which frees 2.52 eV. The atoms then move, by 1.3 amu^½ Å in mass-weighted distance, and give 0.51 eV to phonons, so the emission peaks at 2.01 eV. Of that relaxation, 0.30 eV is the correction for the cell's size, mostly for the ions' polarisation beyond it. The motion and its forces are only those within the cell. By the forces that set off that motion, the phonons' mean energy is 85 meV, and so the Huang–Rhys factor is 6.0. That makes the band 0.49 eV wide at half its height in the cold, and 0.51 eV at 300 K. The two states' parabolas cross 2.0 eV up, which is the classical barrier to capture without light. Any error in HSE06's gap passes into these energies.", "At a charge of −1 the extra electrons spread widely from each of the search's usual starting structures that settled in PBEsol, whose conduction band lies too low. So three distorted starting structures were relaxed again at a k-point where that band lies 0.55 eV higher. None gave a settled structure with those electrons localised in the gap. A DX centre isn't ruled out.", "At a charge of 0 the electron is loosely trapped. In our tests such ones came out up to 1.1 eV deeper than in HSE06, so that charge's energy and levels aren't settled.", "These numbers aren't settled, and are only for information. With the Fermi level at the valence-band top, the formation energy came out at 0.03 eV at a charge of 0. A localised carrier's energy is from an orbital of the distorted cell without it, and moves with its band edge from r²SCAN to HSE06. Counted from the valence-band top, the runs put the level (+1/0) at 2.52 eV.", "F₂ and O₂ are taken as no richer than at 1000 K and 1 bar, and all else is at 0 K. With the Fermi level less than 2.49 eV above the valence-band top its energy is below zero, so it would form until it had pushed the Fermi level back.", "The remaining notes are on the crystal's structure and ground state.", "The crystal's relaxation began in space group Pc with 16 atoms in the primitive cell, and ended within 0.03 Å of the higher symmetry of space group Pna2_1."], "on_the_method": {"known_error": "Twenty donors' levels were 0.15 eV from measured ones on average, but the seven deeper than 0.1 eV were 0.4 off and the worst 1.4; formation energies were 0.5 eV off for Schottky and Frenkel pairs, nearly all in halides, and a like calculation of neutral oxygen vacancies was 0.8 eV off."}}, "run_times": {"this_property": ["Our DFT code, r²SCAN single point (16 atoms, 48 k-points): 7 s on 4 vCPUs (AMD EPYC).", "Our DFT code, HSE06 single point with band energies (16 atoms, 54 k-points, bands at 3 k-points): 83 s on 16 vCPUs (AMD EPYC).", "Our DFT code, r²SCAN single point with band energies (16 atoms, 96 k-points, bands at 4 k-points): 16 s on 4 vCPUs (AMD EPYC).", "Our DFT code, r²SCAN DFPT Γ-point phonons, permittivity and Born charges with their ground state (16 atoms, 72 k-points, further k-points of its own for the field's response): 53 s on 16 vCPUs (AMD EPYC).", "Our DFT code, r²SCAN DFPT Γ-point phonons with their ground state (16 atoms, 280 k-points): 2.0 min on 16 vCPUs (AMD EPYC).", "pydefect, finite-size charge corrections, 14 runs: 2 to 3 s each on 4 vCPUs (AMD EPYC), summing to 41 s.", "Its runs, timed or not, include those on the perfect crystal, and any on an element, but not those behind its hull of competing phases."]}}